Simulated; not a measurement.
{"formula": "Y2SiO5", "space_group": "P2_1/c", "property": "Seebeck coefficient against doping and temperature", "of": {"carriers": "electrons"}, "method": {"name": "Boltzmann equation at a constant relaxation time, on HSE06's bands with spin–orbit coupling, as our own script fitted them to its levels and r²SCAN's", "program": "The DFT code and BoltzTraP2 26.3.1", "known_error": "In our only tests with gaps over 1 eV in r²SCAN, on three oxides and TiCoSb, whose gaps reach 2.2 eV, it fell short of all 14 measured coefficients, typically by a third. Our checks add no k-points between the lines that a note describes, so a value can occasionally be off by several times what they show, above all where many bands cross near an edge, as in a supercell."}, "notes": ["Each mass is that of one parabolic band with as many electrons and the same conductivity or Seebeck coefficient.", "The values without an axis are for grains of all orientations side by side. In so low a symmetry the axes are the conductivity's principal ones, which are found anew at each doping and temperature.", "While one sign of carrier conducts, the coefficient depends on how the relaxation time changes with energy, and not on its length. The second set of values has scattering in proportion to the density of states, which in doped crystals missed measurements by more, nearly always falling short, and sometimes had the wrong sign.", "Doping only moves the Fermi level in the static crystal's bands, which is crude at 10²¹ per cm³. Phonon drag and polarons are left out, and whether the crystal can be so doped or so heated isn't calculated.", "The remaining notes are on the crystal's structure and ground state.", "The gap in r²SCAN is typically 20 to 30% too narrow, by our tests."], "caution": "Some of these results are doubtful; see the notes after them.", "values": {"net_doping_per_cm3": [1e+18, 1e+19, 1e+20, 1e+21], "seebeck_coefficient_microvolt_per_K": {"300 K": [-481, -287, -122, -55], "600 K": [-608, -411, -228, -105], "900 K": [-696, -498, -306, -149]}, "seebeck_coefficient_with_scattering_by_density_of_states_microvolt_per_K": {"300 K": [-417, -222, -52, 26], "600 K": [-518, -320, -131, 7], "900 K": [-592, -394, -199, -36]}, "seebeck_coefficient_by_axis_microvolt_per_K": {"best conducting": {"300 K": [-488, -294, -131, -58], "600 K": [-616, -420, -236, -103], "900 K": [-696, -498, -305, -139]}, "second": {"300 K": [-477, -282, -114, -64], "600 K": [-593, -396, -210, -129], "900 K": [-718, -520, -330, -186]}, "third": {"300 K": [-476, -282, -116, -40], "600 K": [-610, -413, -232, -82], "900 K": [-673, -475, -282, -123]}}, "conductivity_over_relaxation_time_1e18_per_ohm_m_s": {"300 K": [0.025, 0.24, 2.0, 8.8], "600 K": [0.015, 0.15, 1.3, 7.6], "900 K": [0.0095, 0.095, 0.9, 6.4]}, "conductivity_over_relaxation_time_by_axis_1e18_per_ohm_m_s": {"best conducting": {"300 K": [0.031, 0.3, 2.6, 13], "600 K": [0.02, 0.2, 1.8, 11], "900 K": [0.013, 0.13, 1.2, 8.9]}, "second": {"300 K": [0.024, 0.23, 1.8, 6.6], "600 K": [0.013, 0.13, 1.1, 6.2], "900 K": [0.008, 0.08, 0.76, 5.8]}, "third": {"300 K": [0.021, 0.2, 1.6, 6.4], "600 K": [0.012, 0.12, 1.0, 5.4], "900 K": [0.0078, 0.077, 0.71, 4.5]}}, "fermi_level_above_the_conduction_band_bottom_eV": {"300 K": [-0.08, -0.02, 0.06, 0.2], "600 K": [-0.24, -0.12, 0.01, 0.17], "900 K": [-0.44, -0.26, -0.08, 0.13]}, "conductivity_mass_in_electron_masses": {"300 K": [1.1, 1.2, 1.4, 3.2], "600 K": [1.9, 1.9, 2.1, 3.7], "900 K": [3.0, 3.0, 3.1, 4.4]}, "seebeck_mass_in_electron_masses": {"300 K": [0.91, 0.92, 0.99, 1.9], "600 K": [1.2, 1.2, 1.3, 1.9], "900 K": [1.6, 1.6, 1.7, 2.0]}, "highest_power_factor_over_relaxation_time_1e10_W_per_m_K2_s": {"300 K": 3.0, "600 K": 8.5, "900 K": 14}, "doping_at_that_power_factor_per_cm3": {"300 K": 7e+19, "600 K": 7e+20, "900 K": 1e+21}, "seebeck_coefficient_at_that_power_factor_microvolt_per_K": {"300 K": -147, "600 K": -122, "900 K": -149}, "gap_of_these_bands_eV": 6.52}, "structure": {"cell": {"a": 9.051, "b": 6.872, "c": 6.689, "beta": 106.13}, "sites": [["Y", "4e", 0.0268, 0.1253, 0.2325], ["Y", "4e", 0.3763, 0.1394, 0.0621], ["Si", "4e", 0.2995, 0.5884, 0.0277], ["O", "4e", 0.1153, 0.6352, 0.9922], ["O", "4e", 0.1139, 0.119, 0.94], ["O", "4e", 0.292, 0.0713, 0.3404], ["O", "4e", 0.3747, 0.0487, 0.728], ["O", "4e", 0.3961, 0.7188, 0.5216]], "relaxed_in": "r²SCAN", "starting_structure": "a calculated one from the Open Quantum Materials Database"}, "ground_state": {"method": "r²SCAN", "program": "dft", "energy_above_hull_meV_per_atom": 12, "magnetic_order": "none"}, "notes_on_the_results": {"notes": ["The bands are r²SCAN's, corrected by a fit to HSE06's own levels at 36 k-points. Near the edges the fit misses a point that is left out of it by about 2 meV, on average.", "The bands have a gap of 6.52 eV, against a gap of 5.41 eV in r²SCAN with spin–orbit coupling.", "Within 0.3 eV of their bottom, the conduction bands have minima at Γ (one valley) and at the zone-boundary point k = (0, 0.5, 0.5) (one valley, 0.29 eV higher). Here k is in the reciprocal axes of the conventional cell. Valleys with a barrier of under 15 meV between them count as one. Where two bands cross, the interpolation can make the crossing look like a valley.", "The sums count the calculated bands' states within 1.2 eV of the band edges, with BoltzTraP2's limit on the Fermi function's argument (fd._FD_XMAX) set to 60. For the second set, our script finds the mean squared velocity at each energy in bins of 0.005 meV, on up to eight randomly shifted k-meshes.", "BoltzTraP2 interpolated the bands from 363 k-points that symmetry leaves distinct, and misses further points near the edges by about 1 meV. The crystal's lattice planes lie up to 8.7 Å apart, so each k-point near a band edge was put on a line of 12 across the zone, at right angles to those planes. As a check, the sums were repeated with lines of half as many, and with a Fourier series that is smoother from one line to the next, each time with other random shifts. That changes the given tables of Seebeck coefficients and conductivities by 2% or less, with a coefficient's size taken as at least 86 μV/K and at most 500.", "The highest power factor is sought among the dopings of 10¹⁷ to 10²¹ per cm³ that give the coefficient the carriers' own sign, and leave the Fermi level within 0.5 eV of the gap. At 900 K it is still rising at one of those limits.", "The remaining notes are on the crystal's structure and ground state.", "The crystal lies 12 meV per atom above another structure of this formula, a measured one (COD 1542007) in space group C2/c."]}, "run_times": {"this_property": ["r²SCAN+SOC single point with band energies, 10 runs (32 atoms, 24 k-points): from 22 s (bands at 6 k-points) to 3.4 min (bands at 61 k-points) on 16 vCPUs, summing to 13 min.", "Gaussian-process model of a hybrid's correction to the bands, 3 runs: 1 to 2 s each on 4 vCPUs (Intel Xeon), summing to 4 s.", "HSE06+SOC single point with band energies, 5 runs (32 atoms, 12 k-points, bands at 6 k-points, light settings): 2.0 to 2.5 min each on 32 vCPUs (AMD EPYC), summing to 11 min.", "BoltzTraP2, band interpolation and Boltzmann transport, 3 runs (32 atoms, 26 bands): from 35 s (363 irreducible k-points) to 37 s (213 irreducible k-points) on 4 vCPUs (AMD EPYC), summing to 1.8 min.", "BoltzTraP2, band interpolation and search for valleys (32 atoms, 26 bands, 124 irreducible k-points): 3 s on 4 vCPUs (AMD EPYC).", "Together these used 9.6 vCPU-hours."]}}